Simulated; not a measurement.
{"material": "amorphous Si₈₉Zn₁₁ oxide", "family": "silicate glasses and oxynitrides", "design": {"base": "Si", "second": "Zn", "second_percent": 11, "third": null, "third_percent": 0, "fourth": null, "fourth_percent": 0, "nitrogen": 0}, "nominal_atomic_percent": {"O": 65.4, "Si": 30.8, "Zn": 3.81}, "method": "The learned potential PET-MAD-S 1.6 cooled 6 melts of about 101 atoms (starting temperature 4000 to 4400 K) at 88 to 98 K/ps, with its pressure corrected to DFT's, to 45% of their starting temperature, and then to 300 K in a few ps. r²SCAN+rVV10 then relaxed each glass's atoms and volume at 0 K. Springs kept the hot anions from pairing. So fast a quench leaves more disorder than a real glass has, and the composition may really crystallise or unmix. VASP then calculated the cells in r²SCAN+rVV10 at one k-point, without spin. A cell counts as relaxed if no force is over 0.15 eV/Å. A learned potential proposes how the ions follow a strain or a field, and directions in which it slides are pinned. That can leave one cell's modulus a fifth too high. The moduli are Voigt's averages, an upper bound. Neighbours are counted within 1.32 times the cation's usual distance to its three nearest anions, and their means are over the cations. The mean bond length averages each kind of bond's median. The formation energy is from the elements' crystals and molecules, whose runs had their own cutoff and k-meshes, with no correction. The electrons' responses are plain r²SCAN's. The spectrum is of independent electrons on a finer mesh, with the empty bands raised by HSE06's shift. Tauc's line is fitted where α is 30,000 to 200,000 per cm, and no gap is given where it ends well below the cells' lowest transitions. The index is at 633 nm, from ε∞ in a finite field, with that spectrum's dispersion.", "check_against_measurements": {"summary": "Against measurements on dense films and bulk glasses of oxides and oxynitrides, this method's mean error, and its root-mean-square error in a change, were: density 1% low and 5% (45 cases); Young's modulus 18% low and 21% (29 cases); index 1% high and 3% (34 cases); dielectric constant κ 3% low and 37% (76 cases); Tauc gap 13% low and 23% (31 cases, and 1 with no value). Over amorphous materials of all sorts, they were 1% high and 2% for 50 bond lengths, and 1% high and 13% for 53 coordination numbers. No formation energy or thermal conductivity was compared.", "properties": {"density": {"bar": "met", "least_change_taken_as_resolved": "12%"}, "Young's modulus": {"bar": "missed, with an error in a change of 21% (23% among films), against a bar of 11% and 64% for predicting no change", "least_change_taken_as_resolved": "26%"}, "refractive index": {"bar": "missed, with an error in a change of 4.1% among films, against a bar of 3.5% and 19% for predicting no change", "least_change_taken_as_resolved": "7%"}, "dielectric constant κ": {"bar": "missed, with an error in a change of 37% (45% among films), against a bar of 15% and 90% for predicting no change", "least_change_taken_as_resolved": "57%"}, "Tauc gap": {"bar": "missed, with an error in a change of 23%, against a bar of 9% and 39% for predicting no change", "least_change_taken_as_resolved": "26%"}, "mean bond length": {"bar": "missed, with an error in a change of 2.7% among films, against a bar of 2% and 22% for predicting no change", "least_change_taken_as_resolved": "4%"}, "mean coordination number": {"bar": "missed, with an error in a change of 13% (15% among films), against a bar of 10% and 69% for predicting no change", "least_change_taken_as_resolved": "17%"}}}, "density_g_per_cm3": {"mean": 2.412, "standard_error": 0.058, "cells": 5}, "youngs_modulus_gpa": {"mean": 56.206, "standard_error": 4.481, "cells": 5}, "refractive_index": {"mean": 1.495, "standard_error": 0.02, "cells": 3}, "static_dielectric_constant": {"mean": 4.406, "standard_error": 0.199, "cells": 3}, "tauc_gap_ev": {"mean": 6.063, "standard_error": 0.241, "cells": 3}, "mean_coordination": {"mean": 3.908, "standard_error": 0.014, "cells": 5}, "mean_bond_length_angstrom": {"mean": 1.645, "standard_error": 0.004, "cells": 5}, "formation_energy_ev_per_atom": {"mean": -2.839, "standard_error": 0.013, "cells": 5}, "reuss_lower_bound_on_youngs_modulus_gpa": 46.61, "neighbours": {"O": {"Si": {"number": 1.884, "median_distance_angstrom": 1.622}, "Zn": {"number": 0.182, "median_distance_angstrom": 1.89}}, "Si": {"O": {"number": 4.0, "median_distance_angstrom": 1.622}}, "Zn": {"O": {"number": 3.158, "median_distance_angstrom": 1.89}}}, "spectrum": {"note": "Near and below the gap it includes the defect states that so fast a quench leaves.", "photon_energy_ev": [5.1, 5.6, 6.1, 6.6, 7.1, 7.6, 8.1, 8.6, 9.1], "epsilon_2": [0.0, 0.01, 0.033, 0.059, 0.11, 0.192, 0.262, 0.356, 0.497]}, "notes_on_the_results": {"remarks": ["Cell 3 gave no relaxation. The relaxation stalled.", "HSE06's highest filled and lowest empty levels at Γ, which may be a defect's, lie 5.35, 4.75, 6.00 eV apart in the cells. It puts the six levels on each side of the gap 1.26 eV further apart, on average, than r²SCAN does.", "Tauc's line is fitted to the cells' mean r²SCAN spectrum of independent electrons, raised by that much, where α is 30,000 to 200,000 cm⁻¹. α first reaches 10,000 cm⁻¹ at 6.55 eV and 100,000 cm⁻¹ at 8.80 eV.", "The cells' own indices are 1.529, 1.493, 1.461, and those cells' mean density is 2.440 g/cm³."]}, "run_times": ["melt and quench on the learned potential PET-MAD-S 1.6 (with VASP's single points, to correct its pressure), 6 runs (99 to 101 atoms): 4,274 to 8,069 s each on 4 vCPUs (AMD EPYC, Intel Xeon).", "r²SCAN+rVV10 relaxation in VASP, 6 runs (99 to 101 atoms): 406 to 1,945 s each on 16 vCPUs (AMD EPYC, Intel Xeon).", "r²SCAN response to a field in VASP, 3 runs (99 to 101 atoms): 728 to 1,849 s each on 16 vCPUs (AMD EPYC, Intel Xeon).", "r²SCAN+rVV10 force constants in VASP, 3 runs (99 to 101 atoms): 1,270 to 1,451 s each on 16 vCPUs (AMD EPYC, Intel Xeon).", "r²SCAN+rVV10 elastic constants in VASP, 5 runs (99 to 101 atoms): 1,558 to 3,225 s each on 16 vCPUs (AMD EPYC, Intel Xeon).", "HSE06 levels in VASP, 3 runs (99 to 101 atoms): 176 to 224 s each on 16 vCPUs (AMD EPYC).", "r²SCAN optical spectrum in VASP, 3 runs (99 to 101 atoms): 376 to 654 s each on 16 vCPUs (AMD EPYC, Intel Xeon).", "r²SCAN response to a field in VASP (again, by damped steps, as the Born charges had missed their sum rule) (101 atoms): 3,286 s on 16 vCPUs (AMD EPYC)."]}